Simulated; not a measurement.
{"formula": "Rb2Zn3O4", "space_group": "C2/c", "property": "lattice thermal conductivity", "of": {"temperature_K": 300}, "method": {"name": "the phonons' Boltzmann equation with three-phonon, four-phonon and isotope scattering, and wave-like tunnelling between branches, on forces from r²SCAN", "program": "The DFT code, phono3py 4.13 and FourPhonon 1.3, with our own scripts for the force constants", "known_error": "In our test of r²SCAN near 300 K on 44 crystals that are bonded in three dimensions, it lay typically 13% above single crystals' measured values and 50% above polycrystals', and one in ten was off by a factor of 2."}, "notes": ["The crystal is taken as perfectly ordered, and any mixing of its elements on one kind of site, as in a solid solution, would usually lower the conductivity, and greatly if their masses differ widely.", "The conductivity is a mean over directions, for the perfect lattice as it is at 0 K, whether or not that survives to this temperature.", "The force constants were fitted to the forces in 78 randomly displaced supercells, with Born charges found by perturbation theory with r²SCAN.", "The strongest bonds set the cubic forces' share, which says little of a loosely held atom.", "The carriers' medians are weighted by the heat that each mode carries, and that of the free path needn't be the product of the other two. These medians follow whichever modes still carry the heat, so more scattering can raise them.", "Branches are counted from the lowest at each wavevector.", "The phonons' mesh has 378 wavevectors, and a listed mode's share of the heat is that of all its equivalent wavevectors together. The modes nearest Γ also stand for the longer waves that the mesh misses, so their shares, and those of the lowest frequencies, depend on the mesh.", "Tunnelling between branches is in the conductivity, and is left out of the shares of the heat and of the medians.", "An element's sites are numbered in the order in which the structure lists them.", "Wavevectors q are in the reciprocal axes of the conventional cell.", "The remaining notes are on the crystal's structure and ground state.", "The gap of an oxide of Zn, Cd, In or tetravalent Sn in r²SCAN is often half the real one."], "structure": {"cell": {"a": 15.214, "b": 6.491, "c": 5.735, "beta": 101.25}, "sites": [["Rb", "8f", 0.1156, 0.1334, 0.5005], ["Zn", "4e", 0, 0.5162, 0.25], ["Zn", "8f", 0.1948, 0.3855, 0.0888], ["O", "8f", 0.0644, 0.3427, 0.0406], ["O", "8f", 0.2409, 0.3799, 0.7894]], "relaxed_in": "r²SCAN", "starting_structure": "a calculated one from the Materials Project"}, "values": {"conductivity_W_per_m_K": 2.5, "conductivity_by_axis_W_per_m_K": {"a": 2.1, "b": 2.2, "c": 3.0}, "isotopically_pure_conductivity_W_per_m_K": 2.5, "conductivity_in_100_nm_grains_W_per_m_K": 1.9, "conductivity_by_axis_within_one_100_nm_grain_W_per_m_K": {"a": 1.6, "b": 1.6, "c": 2.3}, "frequency_below_which_heat_is_carried_in_100_nm_grains_cm-1": {"50%": 52, "90%": 199}, "percent_of_heat_by_the_lowest_three_branches_in_100_nm_grains": 57, "lattice_thermal_diffusivity_mm2_per_s": 1.1, "isochoric_heat_capacity_MJ_per_m3_K": 2.31, "heat_carriers": {"median_free_path_nm": 24, "median_speed_km_per_s": 2.1, "median_lifetime_ps": 11, "percent_of_heat_capacity_that_carries_half_the_heat": 0.68}, "frequency_below_which_heat_is_carried_cm-1": {"50%": 45, "90%": 173}, "percent_of_heat_by_frequency_cm-1": {"0 to 25": 19, "25 to 50": 42, "50 to 75": 10, "75 to 100": 7, "100 to 125": 5, "125 to 150": 3, "150 to 175": 4, "175 to 200": 2, "200 to 225": 2, "225 to 250": 1, "over 250": 4}, "percent_of_heat_by_branch": {"1": 26, "2": 22, "3": 20, "4": 1, "5": 2, "6": 2, "7 to 54": 26}, "modes_that_carry_the_most_heat": [{"branch": 3, "at": "q = (0, 0, 1/9)", "equivalent_wavevectors": 2, "frequency_cm-1": 31, "speed_km_per_s": 4.5, "lifetime_ps": 38, "percent_of_heat": 4.6}, {"branch": 3, "at": "q = (1/3, 0, 0)", "equivalent_wavevectors": 2, "frequency_cm-1": 32, "speed_km_per_s": 4.2, "lifetime_ps": 21, "percent_of_heat": 2.6}, {"branch": 1, "at": "q = (0, 1/7, 1/9)", "equivalent_wavevectors": 4, "frequency_cm-1": 21, "speed_km_per_s": 2.0, "lifetime_ps": 56, "percent_of_heat": 2.5}, {"branch": 1, "at": "q = (0, 0, 1/9)", "equivalent_wavevectors": 2, "frequency_cm-1": 15, "speed_km_per_s": 2.2, "lifetime_ps": 86, "percent_of_heat": 2.4}, {"branch": 3, "at": "q = (0, 1/7, 1/9)", "equivalent_wavevectors": 4, "frequency_cm-1": 46, "speed_km_per_s": 4.4, "lifetime_ps": 11, "percent_of_heat": 2.3}, {"branch": 1, "at": "q = (0, 1/7, 0)", "equivalent_wavevectors": 2, "frequency_cm-1": 17, "speed_km_per_s": 2.2, "lifetime_ps": 62, "percent_of_heat": 2.2}, {"branch": 3, "at": "q = (1/3, 1/7, 0)", "equivalent_wavevectors": 4, "frequency_cm-1": 46, "speed_km_per_s": 4.0, "lifetime_ps": 11, "percent_of_heat": 2.2}, {"branch": 1, "at": "q = (1/3, 1/7, 0)", "equivalent_wavevectors": 4, "frequency_cm-1": 24, "speed_km_per_s": 2.3, "lifetime_ps": 35, "percent_of_heat": 2.1}], "heat_capacity_weighted_anharmonic_linewidth_percent_of_frequency": 2.6, "cubic_forces_at_classical_thermal_displacements_percent_of_harmonic": 23, "four_phonon_percent_of_heat_carrying_phonons_scattering": 8, "tunnelling_percent_of_conductivity": 12}, "ground_state": {"method": "r²SCAN", "program": "dft", "energy_above_hull_meV_per_atom": 0, "magnetic_order": "none"}, "notes_on_the_results": {"notes": ["The conductivity would be 9% higher without four-phonon scattering, and unchanged in the relaxation-time approximation.", "Our own correction for the longest sound waves, which phono3py's mesh samples poorly, gives 14% of the conductivity.", "The grains' walls are taken to scatter every phonon. The conductivity in grains includes 0.29 W/(m K) of tunnelling, which was calculated again with the walls' scattering added to the modes' widths. The values by axis within one grain include tunnelling.", "Tunnelling isn't calculated again for the mean values without four-phonon scattering and with one isotope of each element, but is held at 0.28 W/(m K).", "By the fitted force constants, the lowest optical mode at Γ is 63 cm⁻¹, moving the atoms mostly along c, with 94% of its kinetic energy on Rb; and the lowest mode of the waves that double the cell, at the zone-boundary point q = (1, 0, 0), is 43 cm⁻¹, moving the atoms mostly along c, with 63% of its kinetic energy on Rb and 30% on Zn (29% on Zn2). A mode can be low because its atoms are heavy, so these shares needn't show which atom is held most loosely.", "A separate calculation of its harmonic spectrum, by frozen waves, found no imaginary mode at its own wavevectors."]}, "run_times": {"this_property": ["Drawing of randomly displaced supercells: 2 s on 4 vCPUs (AMD EPYC).", "r²SCAN single point, 62 runs: from 8 s (90 atoms, 2 k-points) to 26 s (90 atoms, 4 k-points) on 16 vCPUs, summing to 13 min.", "r²SCAN single point, 20 runs: from 13 s (54 atoms, 3 k-points) to 38 s (72 atoms, 3 k-points) on 4 vCPUs (AMD EPYC), summing to 8.6 min.", "r²SCAN DFPT permittivity and Born charges with their ground state (18 atoms, 60 k-points, further k-points of its own for the field's response): 32 s on 16 vCPUs (AMD EPYC).", "phono3py and FourPhonon, phonon Boltzmann transport with three-phonon scattering and randomly sampled four-phonon processes, after a fit of force constants to given forces (18 atoms, 378 three-phonon q-points): 6.8 min on 16 vCPUs (AMD EPYC).", "Together these used 5.9 vCPU-hours."]}}